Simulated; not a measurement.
{"material": "amorphous Zr₈₁Y₁₉ oxide", "nominal_atomic_percent": {"O": 65.58, "Y": 6.54, "Zr": 27.88}, "how_its_cells_were_made": "The learned potential PET-MAD-S 1.6 cooled 6 melts of about 99 atoms (starting temperature 3500 to 4100 K) at 78 to 250 K/ps, with its pressure corrected to DFT's, to 45% of their starting temperature, and then to 300 K in a few ps. VASP, in r²SCAN+rVV10 without spin, then relaxed each glass's atoms and volume at 0 K. Springs kept the hot anions from pairing. So fast a quench leaves more disorder than a real glass has, and the composition may really crystallise or unmix.", "cell": "Number 6 of 6. One cell's values scatter about the glass's.", "atoms_in_the_cell": {"O": 63, "Y": 6, "Zr": 27}, "structure": {"method": "A learned potential's quench, last relaxed in r²SCAN+rVV10 by our DFT code.", "cubic_cell_side_angstrom": 10.695, "positions_angstrom": {"O": [[5.89, 4.89, 7.52], [10.54, 0.34, 1.23], [5.39, 4.59, 1.13], [3.61, 4.01, 9.1], [1.05, 3.81, 7.55], [0.63, 8.25, 10.35], [6.44, 3.86, 3.39], [7.25, 7.3, 7.19], [6.69, 7.55, 1.91], [8.39, 5.68, 3.26], [1.58, 5.79, 3.68], [7.5, 1.59, 3.5], [7.91, 3.35, 1.53], [2.1, 10.1, 10.55], [7.69, 3.84, 5.57], [0.15, 6.05, 6.26], [7.36, 8.23, 9.72], [9.72, 7.44, 8.44], [2.15, 6.32, 8.5], [2.12, 3.73, 1.87], [10.28, 4.16, 1.74], [1.67, 2.57, 4.95], [2.35, 0.77, 2.25], [7.54, 3.01, 9.62], [5.34, 0.16, 2.04], [8.94, 1.78, 7.65], [4.66, 2.22, 0.6], [10.09, 2.45, 10.39], [4.67, 2.06, 3.82], [4.75, 9.37, 0.05], [5.94, 2.14, 6.73], [4.04, 0.4, 5.82], [7.48, 9.58, 3.16], [4.74, 9.13, 7.46], [1.58, 10.61, 5.3], [3.89, 1.01, 8.88], [6.46, 6.41, 4.77], [7.9, 5.91, 10.59], [10.35, 9.25, 3.14], [2.14, 2.27, 10.51], [2.43, 8.19, 2.07], [10.27, 9.75, 7.05], [3.34, 4.41, 6.07], [4.47, 8.87, 4.43], [1.11, 1.0, 8.0], [2.16, 8.87, 8.03], [10.52, 5.54, 10.28], [7.6, 0.69, 0.92], [9.45, 10.08, 9.49], [10.12, 3.88, 4.97], [4.32, 5.87, 3.37], [1.76, 8.12, 5.1], [9.54, 0.21, 4.82], [6.96, 0.21, 8.8], [2.64, 5.92, 0.5], [10.06, 2.05, 3.01], [6.73, 9.82, 6.1], [8.7, 4.93, 8.01], [10.31, 7.12, 1.75], [3.92, 7.08, 6.19], [9.05, 7.87, 4.95], [8.78, 8.96, 1.13], [4.84, 6.69, 9.19]], "Y": [[5.37, 3.78, 5.28], [10.59, 1.57, 6.16], [5.97, 0.13, 4.29], [8.59, 5.87, 5.83], [8.21, 9.25, 7.77], [3.09, 7.88, 10.0]], "Zr": [[0.65, 2.27, 1.4], [3.59, 4.07, 0.45], [8.53, 1.15, 9.83], [3.73, 0.42, 0.55], [5.78, 7.92, 5.86], [0.8, 9.23, 1.41], [2.82, 1.21, 4.22], [7.56, 3.22, 7.55], [0.68, 9.9, 8.83], [8.66, 7.75, 2.94], [8.95, 4.16, 0.03], [6.62, 9.41, 0.99], [1.03, 5.6, 1.68], [8.65, 3.54, 3.54], [3.05, 9.25, 6.29], [0.27, 5.71, 8.24], [9.32, 7.52, 10.42], [6.77, 6.33, 8.92], [5.34, 0.38, 7.63], [2.38, 2.42, 8.6], [3.85, 5.55, 7.68], [9.05, 0.27, 2.78], [3.1, 7.34, 3.76], [6.16, 5.74, 2.65], [10.65, 9.15, 5.17], [1.28, 4.59, 5.36], [6.16, 2.34, 1.96]]}}, "density": {"method": "The volume that VASP's r²SCAN+rVV10 gave after the learned potential's quench.", "known_error": "It was 4% from the measured density (root mean square) in 45 oxide glasses and dense films.", "g_per_cm3": 5.44}, "thermal_conductivity": {"method": "Calculated by the harmonic theory of Allen and Feldman, in r²SCAN+rVV10 without spin, by our plane-wave PAW DFT code. That relaxed the cell's atoms again at its volume, to 0.003 eV/Å, and found its force constants by perturbation theory, at 500 eV and Γ. They were interpolated to 4×4×4 wavevectors, with the long-ranged forces of the Born charges. A mode's diffusivity sums its couplings to the others by the heat flux, and we gave that sum's delta function a Gaussian's standard deviation of 1.2 meV, which is four spacings of the lower half of the modes. The modes have Bose–Einstein statistics, and the structure is frozen at every temperature. Anharmonicity, the long free paths of sound waves, any electrons' heat and a film's interfaces are left out.", "known_error": "It usually reads low, and it failed its check on films. For about 55 bulk oxide glasses at room temperature, it gave a median 0.8 of the measured value, and 0.65 to 1.1 for eight in ten. About a quarter of those were measured as diffusivities, which we multiplied by our own heat capacities. For 19 oxide and nitride films the median was 0.8 too, but that range was 0.5 to 1.6, and it predicted the changes between one laboratory's films no better than assuming none. In–Zn and In–Ga–Zn oxides read 0.45 to 0.75, and no oxide of Hf or Zr could be checked. Other temperatures are nearly unchecked, and the cold values can be much lower still, as Si₃N₄'s was at 100 K.", "at_300_k_w_per_m_k": 1.02, "along_x_y_and_z_at_300_k_w_per_m_k": [1.07, 1.05, 0.934], "by_temperature_w_per_m_k": {"100 K": 0.504, "150 K": 0.71, "200 K": 0.853, "250 K": 0.951, "300 K": 1.02, "400 K": 1.1, "500 K": 1.15, "600 K": 1.17}}, "dielectric_response": {"method": "Perturbation theory in r²SCAN+rVV10 by our DFT code, on a shifted 2×2×2 mesh, with the ions' part from the harmonic modes at Γ. One soft mode can dominate that part in a cell.", "known_error": "These weren't themselves checked against measurements. In 356 oxide cells both constants were a median 2% above those of a method in VASP, whose static constant erred by about 25% against measured oxides. That one was 1.6 to 1.8 times too high for five of nine films with much La or Zr, and only 0.4 to 0.6 of the four highest measured constants, those of Nb₂O₅, SrTa₂O₆, LaLuO₃ and a bismuth borate.", "electronic_dielectric_constant": 4.57, "static_dielectric_constant": 25.4, "mean_born_charges_e": {"O": -2.58, "Y": 3.97, "Zr": 5.14}}, "notes_on_the_results": {"remarks": ["2 of the 6 melts showed Bragg peaks at first, and ended amorphous only when cooled again, faster."]}, "run_times": ["r²SCAN+rVV10 relaxation, perturbation theory with a field and Allen–Feldman sums in our DFT code (96 atoms): 456 s on 16 vCPUs (AMD EPYC)."]}